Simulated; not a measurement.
{"formula": "Mn2NbV3O12", "space_group": "P1", "property": "effective masses", "method": {"name": "r²SCAN+U without spin–orbit coupling or phonons, as the bare bands' conductivity masses, averaged over each edge's carriers at 300 K", "program": "The DFT code and BoltzTraP2 26.3.1"}, "notes": ["A carrier's mass is the harmonic mean over directions.", "The distance to the next band is the least at one k-point, among the states within 0.1 eV of the edge.", "The moments are held in their order, which a real crystal may have lost at 300 K. Another order, even of nearly the same energy, can halve or double a heavy mass.", "Values are capped at 50 mₑ. A heavier mass is only rough, and the interpolation's noise can make it far too light.", "The calculated cell is nearly 4 copies of a smaller one. That folds the bands, so the next band can be the same one, brought from another wavevector.", "These masses can depend strongly on the U, and with the same U two codes differed by a quarter in one of our tests. Real carriers in such a crystal may hop as small polarons, which are left out.", "The remaining notes are on the crystal's structure and ground state.", "In our tests on oxides of divalent Mn or Ni, the gap in r²SCAN with a U was mostly too narrow, by up to 1.8 eV.", "r²SCAN+U can choose the wrong magnetic order, or give one to a crystal that really has none."], "caution": "Some of these results are doubtful; see the notes after them.", "values": {"electron_mass_mₑ": 6.4, "electron_masses_by_direction_mₑ": {"along [101]": 2.6, "at 20° from [10−1]": 12, "normal to the ac plane": "over 50"}, "electron_density_of_states_mass_mₑ": 11, "effective_density_of_conduction_states_at_300_K_per_cm3": 9.7e+20, "distance_to_the_next_conduction_band_of_its_spin_eV": 0.05, "hole_mass_mₑ": 4.3, "hole_masses_by_direction_mₑ": {"at 17° from a": 1.7, "at 19° from the normal to the ab plane": 11, "normal to the ac plane": "over 50"}, "hole_density_of_states_mass_mₑ": 4.7, "effective_density_of_valence_states_at_300_K_per_cm3": 2.6e+20, "distance_to_the_next_valence_band_of_its_spin_eV": 0.09}, "structure": {"cell": {"a": 5.062, "b": 6.753, "c": 7.149, "alpha": 89.98, "beta": 110.82, "gamma": 111.92}, "sites": [["Mn", "1a", 0, 0, 0], ["Mn", "1a", 0.478, 0.9922, 0.494], ["Nb", "1a", 0.3577, 0.635, 0.0869], ["V", "1a", 0.1154, 0.3422, 0.4047], ["V", "1a", 0.6213, 0.3487, 0.8993], ["V", "1a", 0.8451, 0.6408, 0.5909], ["O", "1a", -0.0044, 0.5501, 0.8338], ["O", "1a", 0.1145, 0.1073, 0.3291], ["O", "1a", 0.1399, 0.7048, 0.5139], ["O", "1a", 0.3275, 0.2916, 0.9815], ["O", "1a", 0.3639, 0.8916, 0.1728], ["O", "1a", 0.4509, 0.4243, 0.65], ["O", "1a", 0.5106, 0.5519, 0.3519], ["O", "1a", 0.6108, 0.1113, 0.8222], ["O", "1a", 0.679, 0.7061, 0.0052], ["O", "1a", 0.821, 0.2776, 0.48], ["O", "1a", 0.8487, 0.8762, 0.6673], ["O", "1a", 0.9578, 0.4183, 0.1484]], "relaxed_in": "r²SCAN+U (U = 1.7 eV on Mn and 1 eV on V)", "starting_structure": "a calculated one from the Open Quantum Materials Database"}, "ground_state": {"method": "r²SCAN+U", "program": "dft", "energy_above_hull_meV_per_atom": 18, "magnetic_order": "antiferromagnetic", "kind_of_order_is_decided_in_this_method": false}, "notes_on_the_results": {"notes": ["Electrons: 2.62 mₑ along [101], 11.6 at 20° from [10−1] and 590 normal to the ac plane, with a harmonic mean of 6.39. Their density-of-states mass, with all bands and valleys, is 11.4 mₑ. At the edge's own wavevector, the next band of its spin lies 0.18 eV higher. Among the states within 0.1 eV of the edge, that vertical distance falls to about 0.05 eV.", "Holes: 1.68 mₑ at 17° from a, 11.4 at 19° from the normal to the ab plane and 73 normal to the ac plane, with a harmonic mean of 4.31. Their density-of-states mass, with all bands and valleys, is 4.72 mₑ. At the edge's own wavevector, the next band of its spin lies 0.13 eV lower. Among the states within 0.1 eV of the edge, that vertical distance falls to about 0.09 eV.", "The remaining notes are on the crystal's structure and ground state.", "The magnetic order is undecided, since the lowest states are too close to rank with confidence.", "The gap depends on the order: in r²SCAN+U and on the same k-points, another state, with a net moment of 10.0 μB per formula unit, has a gap that is 0.27 eV narrower."], "on_the_method": {"known_error": "We have no test on magnets or on bands as narrow as its electrons' and holes', whose masses depend strongly on the functional and the U, and whose real carriers often hop as small polarons."}}, "run_times": {"this_property": ["r²SCAN+U single point with band energies, 6 runs (36 atoms, 120 k-points, spin-polarised): from 79 s (bands at 1 k-point) to 5.5 min (bands at 272 k-points) on 16 vCPUs (AMD EPYC), summing to 25 min.", "BoltzTraP2, band interpolation and Boltzmann transport (36 atoms, 16 bands, 601 irreducible k-points): 11 s on 4 vCPUs (Intel Xeon).", "Together these used 6.6 vCPU-hours."]}}